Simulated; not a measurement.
{"material": "ZrNiH3", "space_group": "Cmcm (63)", "method": "Plane-wave PAW DFT in our DFT code, on a perfect, fully ordered crystal, which may really be disordered, or stable only at another pressure or temperature. The main method, r²SCAN, relaxed it at 0 K within its space group, and searched its primitive cell for a lower electronic or magnetic state. Its Fermi surface is in r²SCAN, PBEsol, LAK (the meta-GGA of Lebeda, Aschebrock and Kümmel), HSE06 and r²SCAN with spin–orbit coupling, all from that structure and any moments, with no further search. Spin–orbit coupling is left out unless it's named. The interpolated bands were cut into sheets at a row of energies, for a thermal mean at 295 K, and Chambers's formula was summed over the electrons' semiclassical orbits on them, without magnetic breakdown. Except in any section on phonons, the scattering isn't calculated. Every state is assumed to have either the same mean free path λ or the same relaxation time, whose size then cancels from the weak-field Hall coefficient.", "definitions": "The Hall tensor R is that of E = (R B) × J, and is negative for electrons. Its mean is a third of its trace. The Hall density is 1/|eR|, from that mean, and counts the carriers only for a single round pocket. ρλ is the resistivity times an equal path, and its mean is that of the mean conductivity. The Hall mobility is the size of the mean R over the mean resistivity, so in an anisotropic metal it mixes directions. It's left out where the anisotropy is extreme, or puts it above the mobility for every choice of axes. The ballistic conductance is per area of the named plane. x lies along a, y in the plane of a and b, and z at right angles to both.", "tests": "Our tests, as shares of a Hall tensor's largest component (or of 0.5e-10 m³/C, if that is more), for assumed scattering: in the main method, finer meshes and sheets moved about 4,000 metals' tensors at 0 K by a median 0.3%, about one in 100 by over 10%, and the worst by 56%. Our own sum over the triangles stands in for the orbits where the usual sheets failed, where ρλ differs over tenfold between directions, or where the tensors at 0 and 295 K lie very far apart. In PBEsol, VASP with BoltzTraP2 repeated 131 cells of up to 8 atoms within a median 2.5% for equal paths and 5% for equal times, though a tenth were over about 20% off, and the worst 73%. The finer settings moved the mean transverse magnetoresistance at 100 T nm by a median 0.3% of itself and up to 20%, where it's over 0.001%. HSE06's k-mesh is twice as coarse as the others', and neither it nor the phonons' meshes were tested.", "lab_check": "Our Hall coefficients missed their lab check, which was fixed beforehand for equal paths. In 15 nonmagnetic compounds at room temperature, two of them silicides and none an aluminide, the main method's differed from the measured ones by a median 59%, with one sign wrong, and 5 of 14 elements' signs were wrong too. For equal times the compounds' differed by 57%, with no sign wrong. With the phonons' own scattering they differed by 39%, with no sign wrong, in the 14 that gave a value. Most of the measurements are of films or were read off figures, and three doubtful ones were left out. Other studies of three of our worst misses, which we looked for only afterwards, differ from those used by up to tenfold and lie nearer to ours, so these figures may overstate our errors up to twofold.", "doubts": ["Some of these results are doubtful; see the notes after them."], "with_the_phonons'_scattering": "Its phonons weren't calculated, so its stability is unchecked too.", "Hall_coefficient_at_295_K_for_assumed_scattering_1e-10_m3_C": {"r²SCAN": {"equal_mean_free_paths": {"field along a": -0.671, "field along b": 1.33, "field along c": 1.95, "mean": 0.87}, "equal_relaxation_times": {"field along a": 0.062, "field along b": -0.184, "field along c": 1.8, "mean": 0.559}}, "PBEsol": {"equal_mean_free_paths": {"field along a": -0.526, "field along b": 1.45, "field along c": 2.13, "mean": 1.02}, "equal_relaxation_times": {"field along a": 0.049, "field along b": -0.199, "field along c": 2.04, "mean": 0.629}}, "LAK": {"equal_mean_free_paths": {"field along a": -0.627, "field along b": 1.33, "field along c": 2.04, "mean": 0.914}, "equal_relaxation_times": {"field along a": 0.088, "field along b": -0.16, "field along c": 1.93, "mean": 0.62}}, "HSE06": {"equal_mean_free_paths": {"field along a": -0.052, "field along b": 0.277, "field along c": 0.416, "mean": 0.214}, "equal_relaxation_times": {"field along a": 0.374, "field along b": -0.628, "field along c": 0.319, "mean": 0.022}}, "r²SCAN with spin–orbit coupling": {"equal_mean_free_paths": {"field along a": -0.7, "field along b": 1.33, "field along c": 1.95, "mean": 0.859}, "equal_relaxation_times": {"field along a": 0.028, "field along b": -0.186, "field along c": 1.82, "mean": 0.555}}}, "its_mean_for_equal_paths": {"sign": "All 5 methods with a value have it positive, though they share that assumption.", "range_across_methods_1e-10_m3_C": 0.806, "as_percent_of_their_mean_size": 100.0}, "from_that_mean": {"r²SCAN": {"sign": "as of holes", "Hall_density_1e22_per_cm3": 7.18, "Hall_density_per_atom": 0.565, "Hall_mobility_for_each_nm_of_path_cm2_V_s": 0.606}, "PBEsol": {"sign": "as of holes", "Hall_density_1e22_per_cm3": 6.13, "Hall_density_per_atom": 0.483, "Hall_mobility_for_each_nm_of_path_cm2_V_s": 0.71}, "LAK": {"sign": "as of holes", "Hall_density_1e22_per_cm3": 6.83, "Hall_density_per_atom": 0.538, "Hall_mobility_for_each_nm_of_path_cm2_V_s": 0.64}, "HSE06": {"sign": "as of holes", "Hall_density_1e22_per_cm3": 29.2, "Hall_density_per_atom": 2.3, "Hall_mobility_for_each_nm_of_path_cm2_V_s": 0.141}, "r²SCAN with spin–orbit coupling": {"sign": "as of holes", "Hall_density_1e22_per_cm3": 7.26, "Hall_density_per_atom": 0.572, "Hall_mobility_for_each_nm_of_path_cm2_V_s": 0.597}}, "by_band_in_r²SCAN_for_equal_paths": {"about": "The bands near the Fermi level, upwards in energy, but for those with next to no part. Two that a screw axis sticks together on a face of the zone count as one.", "bands": [{"percent_of_the_conductivity": 13.5, "part_of_the_mean_Hall_coefficient_1e-10_m3_C": 1.37}, {"percent_of_the_conductivity": 86.5, "part_of_the_mean_Hall_coefficient_1e-10_m3_C": -0.504}]}, "magnetoresistance": {"about": "The rise of the resistivity in a field, in % and to no finer than 0.001, for equal paths. It depends only on the field times the path. A mean is over fields and currents along x, y and z. These values have no lab check.", "transverse_mean": {"r²SCAN": {"100 T nm": 0.58, "1000 T nm": 21.0}, "PBEsol": {"100 T nm": 0.59, "1000 T nm": 21.0}, "LAK": {"100 T nm": 0.58, "1000 T nm": 20.0}, "HSE06": {"100 T nm": 0.54, "1000 T nm": 20.0}, "r²SCAN with spin–orbit coupling": {"100 T nm": 0.81, "1000 T nm": 23.0}}, "longitudinal_mean": {"r²SCAN": {"100 T nm": 0.15, "1000 T nm": 5.7}, "PBEsol": {"100 T nm": 0.15, "1000 T nm": 5.7}, "LAK": {"100 T nm": 0.16, "1000 T nm": 5.6}, "HSE06": {"100 T nm": 0.14, "1000 T nm": 5.9}, "r²SCAN with spin–orbit coupling": {"100 T nm": 0.15, "1000 T nm": 5.5}}, "in_r²SCAN_at_100_T_nm": {"field along x": {"current along x": 0.12, "current along y": 0.8, "current along z": 0.54}, "field along y": {"current along x": 0.28, "current along y": 0.16, "current along z": 0.78}, "field along z": {"current along x": 0.32, "current along y": 0.77, "current along z": 0.18}}}, "Fermi_surface": {"r²SCAN": {"rho_lambda_1e-16_ohm_m2": {"along a": 11.9, "along b": 18.1, "along c": 14.3, "mean": 14.4}, "mean_speed_1e5_m_s": 4.65, "ballistic_conductance_1e15_S_m2": {"(001)": 0.509, "(100)": 0.564, "(010)": 0.459, "(110)": 0.565, "(101)": 0.578, "(011)": 0.495, "(111)": 0.568}}, "PBEsol": {"rho_lambda_1e-16_ohm_m2": {"along a": 12.3, "along b": 17.2, "along c": 14.3, "mean": 14.3}, "mean_speed_1e5_m_s": 4.43, "ballistic_conductance_1e15_S_m2": {"(001)": 0.508, "(100)": 0.552, "(010)": 0.473, "(110)": 0.557, "(101)": 0.573, "(011)": 0.499, "(111)": 0.563}}, "LAK": {"rho_lambda_1e-16_ohm_m2": {"along a": 11.8, "along b": 18.4, "along c": 14.1, "mean": 14.3}, "mean_speed_1e5_m_s": 4.6, "ballistic_conductance_1e15_S_m2": {"(001)": 0.515, "(100)": 0.571, "(010)": 0.455, "(110)": 0.57, "(101)": 0.584, "(011)": 0.498, "(111)": 0.573}}, "HSE06": {"rho_lambda_1e-16_ohm_m2": {"along a": 11.3, "along b": 19.8, "along c": 16.7, "mean": 15.1}, "mean_speed_1e5_m_s": 6.18, "ballistic_conductance_1e15_S_m2": {"(001)": 0.451, "(100)": 0.575, "(010)": 0.43, "(110)": 0.571, "(101)": 0.565, "(011)": 0.445, "(111)": 0.553}}, "r²SCAN with spin–orbit coupling": {"rho_lambda_1e-16_ohm_m2": {"along a": 11.9, "along b": 18.1, "along c": 14.4, "mean": 14.4}, "mean_speed_1e5_m_s": 4.63, "ballistic_conductance_1e15_S_m2": {"(001)": 0.505, "(100)": 0.563, "(010)": 0.458, "(110)": 0.565, "(101)": 0.578, "(011)": 0.491, "(111)": 0.567}}}, "at_0_K": {"Hall_coefficient_1e-10_m3_C": {"r²SCAN": {"equal_mean_free_paths": {"field along a": -0.734, "field along b": 1.33, "field along c": 2.02, "mean": 0.872}, "equal_relaxation_times": {"field along a": 0.028, "field along b": -0.195, "field along c": 1.85, "mean": 0.561}}}, "largest_change_of_a_component_with_finer_meshes_and_sheets_in_r²SCAN": {"equal_mean_free_paths": {"1e-10_m3_C": 0.002, "percent_of_the_largest_component": 0.1}, "equal_relaxation_times": {"1e-10_m3_C": 0.001, "percent_of_the_largest_component": 0.1}}}, "copper_calculated_likewise": {"Hall_coefficient_at_295_K_1e-10_m3_C": {"with_the_phonons'_scattering": {"r²SCAN": -0.399, "PBEsol": -0.389, "RPBE": -0.477}, "equal_mean_free_paths": {"r²SCAN": -0.357, "PBEsol": -0.358, "LAK": -0.35, "HSE06": -0.375}, "equal_relaxation_times": {"r²SCAN": -0.452, "PBEsol": -0.453, "LAK": -0.444, "HSE06": -0.472}}, "transverse_magnetoresistance_at_100_T_nm_percent": {"r²SCAN": 0.027, "PBEsol": 0.027, "LAK": 0.027, "HSE06": 0.028}}, "structure_in_r²SCAN": {"conventional_cell": {"lengths_A": [3.5049, 10.4606, 4.2974], "angles_deg": [90.0, 90.0, 90.0]}, "primitive_vectors_A": [[1.7524, -5.2303, 0.0], [1.7524, 5.2303, 0.0], [0.0, 0.0, 4.2974]], "fractional_sites": [["Zr", 0.8614, 0.1386, 0.25], ["Zr", 0.1386, 0.8614, 0.75], ["Ni", 0.5693, 0.4307, 0.25], ["Ni", 0.4307, 0.5693, 0.75], ["H", 0.0691, 0.9309, 0.25], ["H", 0.9309, 0.0691, 0.75], ["H", 0.6867, 0.3133, 0.5012], ["H", 0.3133, 0.6867, 0.0012], ["H", 0.6867, 0.3133, 0.9988], ["H", 0.3133, 0.6867, 0.4988]]}, "notes_on_the_results": {"doubts": ["In HSE06 the program warned of a possible lower state, with a gap or unpaired spins, though true metals can get that warning too. None was searched for.", "For a field along at least one axis, the Hall coefficient's sign depends on the scattering."]}, "run_times": ["r²SCAN relaxation of the crystal, with a search for lower electronic states, in our DFT code (10 atoms): 225 s on 32 vCPUs (AMD EPYC).", "r²SCAN Fermi sheets at 295 K, with their orbits in a magnetic field, in our DFT code (10 atoms): 189 s on 16 vCPUs (Intel Xeon).", "r²SCAN Fermi sheets at 0 K, with their orbits in a magnetic field, in our DFT code, 2 runs (10 atoms): 41 to 73 s each on 16 vCPUs (Intel Xeon).", "PBEsol Fermi sheets at 295 K, with their orbits in a magnetic field, in our DFT code (10 atoms): 93 s on 16 vCPUs (Intel Xeon).", "LAK Fermi sheets at 295 K, with their orbits in a magnetic field, in our DFT code (10 atoms): 49 s on 16 vCPUs (AMD EPYC).", "HSE06 Fermi sheets at 295 K, with their orbits in a magnetic field, in our DFT code (10 atoms): 185 s on 16 vCPUs (Intel Xeon).", "r²SCAN with spin–orbit coupling Fermi sheets at 295 K, with their orbits in a magnetic field, in our DFT code (10 atoms): 219 s on 16 vCPUs (Intel Xeon)."]}